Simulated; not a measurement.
{"formula": "WSe2", "space_group": "P6_3/mmc", "property": "a dopant's or impurity's charge states, levels and formation energy", "of": {"defect": "Si on Se's site"}, "series": ["Guests on Se's site in WSe2 (P6_3/mmc)", "Si on Se's site in different crystals"], "results": {"r²SCAN+rVV10": {"method": {"name": "r²SCAN+rVV10 supercell at one k-point, searched from several starting structures in PBEsol, corrected for its size, and set against HSE06's band edges, with the energies of the states that are stable or nearly so from a larger supercell of 114 atoms at four k-points", "program": "VASP 6.6.1 for the supercells and the alignment of the band edges, and our DFT code for the host's permittivities, gap in HSE06 and competing phases, with our own scripts for the search, the relaxations and the size correction", "known_error": "As it's run here, against 16 measured levels of s and p elements on a site (12 in Si or Ge), this method was 0.09 eV off on average, or 7% of the gap (34% at worst), where guessing mid-gap is 31% off. That passed our mark. It gave no value for 2 more. The tests of the method as it's run here weren't blind: the calculation, and our rules for which values count, were refined after results on those cases had been seen, though nothing was fitted to them. Formation energies were checked only for 8 interstitial 3d metals in Si, and were 0.43 eV (16%) from measured ones on average, and mostly too low.", "formation_energies": "They are VASP's, all raised by 0.02 eV, which is our DFT code's difference from it on single points at a charge of −1, each with its own elements. That is because VASP's PAW files here are lighter."}, "values": {"host_band_gap_in_HSE06_eV": 1.5, "stable_charges": [0, -1, -2], "transition_levels": [{"charges": "0/-1", "above_valence_band_eV": 0.5, "below_conduction_band_eV": 1.01}, {"charges": "-1/-2", "above_valence_band_eV": 1.28, "below_conduction_band_eV": 0.23}], "formation_energy_with_fermi_level_at_valence_band_top_eV": {"0": 2.67, "-1": 3.16, "-2": 4.44}, "formation_energy_with_fermi_level_in_mid_gap_eV": 2.41, "growth_for_these_energies": {"favours_the_defect": "most", "chemical_potentials_from_elements_at_0_K_eV": {"Si": -0.5, "Se": -0.92}, "in_equilibrium_with": ["solid WSi₂ from the Materials Project"]}, "unpaired_electrons": {"0": 0, "-1": 1, "-2": 0}, "capture_of_a_carrier": {"check_of_the_relaxation_energy": {"method": "r²SCAN+rVV10 in VASP, on its own structures, corrected for each cell's size", "in_the_first_supercell_at_one_k_point_eV": 0.25, "in_114_atoms_with_four_k_points_eV": 0.3}, "charge_before": 0, "captures": "electron", "zero_phonon_line_eV": 1.01, "relaxation_energy_eV": 0.25, "mean_phonon_energy_meV": 33, "huang_rhys_factor": 7.4, "classical_barrier_to_nonradiative_capture_eV": 0.59, "emission_peak_if_radiative_eV": 0.76, "emission_width_at_300_K_eV": 0.28}}, "bader_charges": {"method": "Bader's partition of r²SCAN+rVV10's density in our DFT code, on VASP's structures and spins, in units of e. They are usually much smaller than formal charges.", "by_the_cell's_charge": {"0": {"guest": 0.26, "atom_that_it_replaces": -0.59, "nearest_neighbours": [{"element": "W", "count": 3, "mean_charge": 0.92, "in_the_perfect_crystal": 1.18}, {"element": "Se", "count": 1, "mean_charge": -0.56, "in_the_perfect_crystal": -0.59}]}, "−1": {"guest": 0.07, "atom_that_it_replaces": -0.59, "nearest_neighbours": [{"element": "W", "count": 3, "mean_charge": 0.93, "in_the_perfect_crystal": 1.18}]}, "−2": {"guest": -0.05, "atom_that_it_replaces": -0.59, "nearest_neighbours": [{"element": "W", "count": 3, "mean_charge": 0.91, "in_the_perfect_crystal": 1.18}]}}}, "second_code": {"method": "Our DFT code repeated the stable states in r²SCAN+rVV10 as single points on VASP's structures and spins, with its own PAW files and its own energies of the elements. It then searched each for a lower electronic state, with the spin free and the atoms held. The structures, the band edges, any change in a larger supercell and any hydrogen-like estimate are taken from the first calculation, so those aren't checked.", "levels_above_valence_band": {"(0/−1)": {"VASP_eV": 0.5, "dft_eV": 0.5, "difference_as_percent_of_the_gap": -0.1}, "(−1/−2)": {"VASP_eV": 1.28, "dft_eV": 1.28, "difference_as_percent_of_the_gap": 0.3}}, "formation_energy_from_the_elements_in_mid_gap": {"VASP_eV": 2.81, "dft_eV": 2.83, "difference_as_percent": 0.6}, "search_by_charge": {"0": "It found no state more than 0.05 eV lower.", "−1": "It found no state more than 0.05 eV lower.", "−2": "It found no state more than 0.05 eV lower."}}, "g0w0": {"method": "Our DFT code ran G₀W₀ from r²SCAN, without spin–orbit coupling, on the host's own cell, with a k-mesh of 5×5×2, and on the defect's closed shells, with the supercell's 54 sites and one k-point. A closed shell's quasiparticle gives the level with the atoms held, and our own code corrects that for the cell's size, taking its charge as a point. It also adds the change that treating the layers as dielectric slabs makes to r²SCAN+rVV10's level in that cell. VASP's energy of the relaxation that follows is added where an electron leaves, and subtracted where one arrives. A level that takes several electrons at once is the mean of its steps. These levels weren't converged in the cell's size or checked against measurements, and a d or f level can depend strongly on the functional from which G₀W₀ starts.", "host's_gap_eV": 1.48, "levels": {"(0/−1)": {"r²SCAN+rVV10's_level_as_percent_of_HSE06's_gap": 33, "G₀W₀'s_level_above_its_valence_band_eV": 0.59, "as_percent_of_its_gap": 40, "steps": [{"from_charge": 0, "to_charge": -1, "G₀W₀'s_level_with_the_atoms_held_eV": 0.82, "r²SCAN+rVV10's_relaxation_energy_eV": 0.25, "change_in_a_larger_supercell_eV": 0.01}]}, "(−1/−2)": {"r²SCAN+rVV10's_level_as_percent_of_HSE06's_gap": 85, "G₀W₀'s_level_above_its_valence_band_eV": 1.33, "as_percent_of_its_gap": 90, "steps": [{"from_charge": -2, "to_charge": -1, "G₀W₀'s_level_with_the_atoms_held_eV": 1.15, "r²SCAN+rVV10's_relaxation_energy_eV": 0.16, "change_in_a_larger_supercell_eV": 0.02}]}}}}, "HSE06": {"method": {"name": "HSE06 supercell at one k-point, with the atoms relaxed from where r²SCAN+rVV10 left them after a search in PBEsol, and corrected for its size, with r²SCAN+rVV10's changes of energy in a larger supercell of 114 atoms at four k-points", "program": "Our DFT code, after the semilocal runs in VASP 6.6.1, with our own scripts for the search, the relaxations and the size correction", "known_error": "As it's run here, against 18 measured levels of s and p elements on a site (13 in Si or Ge), this method was 0.08 eV off on average, or 9% of the gap (36% at worst), and mostly too high, where guessing mid-gap is 32% off. That passed our mark. The tests of the method as it's run here weren't blind: the calculation, and our rules for which values count, were refined after results on those cases had been seen, though nothing was fitted to them."}, "values": {"host_band_gap_eV": 1.51, "stable_charges": [0, -1, -2], "transition_levels": [{"charges": "0/-1", "above_valence_band_eV": 0.49, "below_conduction_band_eV": 1.02}, {"charges": "-1/-2", "above_valence_band_eV": 1.27, "below_conduction_band_eV": 0.24}]}}, "DD-RSH-CAM": {"method": {"name": "DD-RSH-CAM supercell at one k-point, with the atoms relaxed from where r²SCAN+rVV10 left them after a search in PBEsol, and corrected for its size, with r²SCAN+rVV10's changes of energy in a larger supercell of 114 atoms at four k-points", "program": "Our DFT code, after the semilocal runs in VASP 6.6.1, with our own scripts for the search, the relaxations and the size correction", "known_error": "As it's run here, against 16 measured levels of s and p elements on a site (13 in Si or Ge), this method was 0.10 eV off on average, or 10% of the gap (42% at worst), and mostly too high, where guessing mid-gap is 31% off. That passed our mark. It gave no value for 2 more. The tests of the method as it's run here weren't blind: the calculation, and our rules for which values count, were refined after results on those cases had been seen, though nothing was fitted to them."}, "values": {"host_band_gap_eV": 1.51, "stable_charges": [0, -1, -2], "transition_levels": [{"charges": "0/-1", "above_valence_band_eV": 0.53, "below_conduction_band_eV": 0.97}, {"charges": "-1/-2", "above_valence_band_eV": 1.25, "below_conduction_band_eV": 0.26}]}}}, "formation_energy_from_the_elements_in_mid_gap": {"about": "The guest comes from its element at 0 K, and any atom that it replaces returns to its own, so no compound limits their chemical potentials. The Fermi level is in the middle of HSE06's gap, and each method has its own lowest charge there. The elements have r²SCAN's structures and magnetic orders in each method, but for weak moments and moves worth under 0.05 eV, and any change that r²SCAN found in a larger supercell is added in each. Unless it's noted otherwise, the r²SCAN and rev-vdW-DF2 values are VASP's, shifted by our DFT code's difference from it on single points in r²SCAN. The HSE06 value comes from the same code and supercells as its levels, with no dispersion forces. The rev-vdW-DF2 value comes from single points in VASP on r²SCAN's structures and spins, at each charge within 0.5 eV of the lowest in r²SCAN. HSE06's and rev-vdW-DF2's formation energies haven't been checked against measurements.", "r²SCAN+rVV10": {"program": "VASP, shifted towards our DFT code", "charge": -1, "energy_eV": 2.83}, "HSE06": {"program": "our DFT code", "charge": -1, "energy_eV": 2.77, "by_charge_with_fermi_level_at_valence_band_top_eV": {"0": 3.03, "−1": 3.52, "−2": 4.79}}, "rev-vdW-DF2": {"program": "VASP, shifted towards our DFT code", "charge": -1, "energy_eV": 2.72}, "agreement": {"on_the_sign": "they agree", "spread_eV": 0.11, "spread_as_percent_of_the_mean_size": 4}}, "explaining_quantities": {"about": "These are for the first supercell, and the charges that came out stable, except those whose energy is only an estimate. Each functional relaxes from the last one's structure, and stops once it's predicted to gain under 8 meV more (16 in r²SCAN, after its first step), so distances may be a few hundredths of an Å off its own minimum, or still the last one's. One k-point can split bonds that should be equal, by as much as 6% for a soft centre in a narrow gap, and so a splitting of that size doesn't show a real distortion. A guest's move off its site may be false too. Orbitals are Kohn–Sham ones at the supercell's one k-point, which misses the band edges, and count from that functional's own valence-band top with no correction for the cell's charge, so they aren't transition levels. The nearest atoms needn't all be bonded.", "host_band_edges_on_r²SCAN+rVV10's_structure_with_the_mean_potentials_aligned": {"r²SCAN+rVV10": {"valence_band_top_eV": 0.0, "conduction_band_bottom_eV": 1.12}, "HSE06": {"valence_band_top_eV": -0.2, "conduction_band_bottom_eV": 1.3}}, "host_static_permittivity_in_r²SCAN_principal_values": [6.3, 14.6, 14.6], "r²SCAN+rVV10": {"moments_and_shares": "within VASP's atomic spheres", "nearest_atoms_of_the_replaced_atom_Å": {"W": [2.52, 2.53, 2.53]}, "by_charge": {"0": {"nearest_atoms_Å": {"W": [2.4, 2.41, 2.41], "Se": [2.89]}, "guest_off_its_site_Å": 0.27, "largest_move_of_a_host_atom_Å": 0.16, "the_cell's_moment_μB": 0, "highest_filled_orbital": {"eV": -0.26, "percent_on_the_guest": 3}, "lowest_empty_orbital": {"eV": 0.59, "percent_on_the_guest": 22}}, "-1": {"no_atom_moved_in_this_functional": true, "nearest_atoms_Å": {"W": [2.46, 2.48, 2.48]}, "guest_off_its_site_Å": 0.05, "largest_move_of_a_host_atom_Å": 0.07, "the_cell's_moment_μB": 1, "moment_on_the_guest_μB": 0.22, "highest_filled_orbital": {"eV": 0.23, "percent_on_the_guest": 11}, "lowest_empty_orbital": {"eV": 1.1, "percent_on_the_guest": 18}}, "-2": {"no_atom_moved_in_this_functional": true, "nearest_atoms_Å": {"W": [2.52, 2.54, 2.55]}, "guest_off_its_site_Å": 0.07, "largest_move_of_a_host_atom_Å": 0.04, "the_cell's_moment_μB": 0, "highest_filled_orbital": {"eV": 0.7, "percent_on_the_guest": 20}, "lowest_empty_orbital": {"eV": 1.52, "percent_on_the_guest": 0}}}}, "HSE06": {"moments_and_shares": "Hirshfeld's and Voronoi's, in our DFT code", "nearest_atoms_of_the_replaced_atom_Å": {"W": [2.52, 2.52, 2.52]}, "by_charge": {"0": {"nearest_atoms_Å": {"W": [2.39, 2.4, 2.4], "Se": [2.86]}, "guest_off_its_site_Å": 0.29, "largest_move_of_a_host_atom_Å": 0.16, "the_cell's_moment_μB": 0, "highest_filled_orbital": {"eV": -0.3, "percent_on_the_guest": 4}, "lowest_empty_orbital": {"eV": 0.99, "percent_on_the_guest": 38}}, "-1": {"no_atom_moved_in_this_functional": true, "nearest_atoms_Å": {"W": [2.46, 2.47, 2.47]}, "guest_off_its_site_Å": 0.05, "largest_move_of_a_host_atom_Å": 0.07, "the_cell's_moment_μB": 1, "moment_on_the_guest_μB": 0.48, "highest_filled_orbital": {"eV": 0.23, "percent_on_the_guest": 22}, "lowest_empty_orbital": {"eV": 1.46, "percent_on_the_guest": 32}}, "-2": {"no_atom_moved_in_this_functional": true, "nearest_atoms_Å": {"W": [2.52, 2.53, 2.54]}, "guest_off_its_site_Å": 0.07, "largest_move_of_a_host_atom_Å": 0.04, "the_cell's_moment_μB": 0, "highest_filled_orbital": {"eV": 0.75, "percent_on_the_guest": 34}, "lowest_empty_orbital": {"eV": 1.93, "percent_on_the_guest": 0}}}}, "DD-RSH-CAM": {"moments_and_shares": "Hirshfeld's and Voronoi's, in our DFT code", "nearest_atoms_of_the_replaced_atom_Å": {"W": [2.52, 2.52, 2.52]}, "by_charge": {"0": {"nearest_atoms_Å": {"W": [2.4, 2.4, 2.4], "Se": [2.86]}, "guest_off_its_site_Å": 0.28, "largest_move_of_a_host_atom_Å": 0.15, "the_cell's_moment_μB": 0, "highest_filled_orbital": {"eV": -0.28, "percent_on_the_guest": 4}, "lowest_empty_orbital": {"eV": 0.99, "percent_on_the_guest": 38}}, "-1": {"nearest_atoms_Å": {"W": [2.46, 2.47, 2.47]}, "guest_off_its_site_Å": 0.07, "largest_move_of_a_host_atom_Å": 0.06, "the_cell's_moment_μB": 1, "moment_on_the_guest_μB": 0.46, "highest_filled_orbital": {"eV": 0.27, "percent_on_the_guest": 25}, "lowest_empty_orbital": {"eV": 1.43, "percent_on_the_guest": 33}}, "-2": {"no_atom_moved_in_this_functional": true, "nearest_atoms_Å": {"W": [2.52, 2.53, 2.54]}, "guest_off_its_site_Å": 0.07, "largest_move_of_a_host_atom_Å": 0.04, "the_cell's_moment_μB": 0, "highest_filled_orbital": {"eV": 0.75, "percent_on_the_guest": 34}, "lowest_empty_orbital": {"eV": 1.94, "percent_on_the_guest": 0}}}}}, "structure": {"host": {"relaxed_in": "r²SCAN+rVV10", "relaxed_by": "our DFT code", "cell": {"a": 3.3, "c": 13.151}, "sites": [["W", "2c", "1/3", "2/3", 0.25], ["Se", "4f", "1/3", "2/3", 0.6234]], "starting_structure": "a measured one from the Crystallography Open Database"}, "defect_in_r²SCAN+rVV10": {"supercell_vectors_Å": [[9.9, 0.0, 0.0], [4.95, 8.574, 0.0], [0.0, 0.0, 13.151]], "the_16_nearest_atoms_from_the_guest_by_charge_Å": {"0": [["W", -1.73, -1.0, 1.32], ["W", 1.73, -1.02, 1.32], ["W", -0.01, 2.01, 1.32], ["Se", -0.01, -0.01, 2.89], ["Se", 1.65, 2.85, -0.35], ["Se", 3.3, -0.01, -0.35], ["Se", -1.68, 2.86, -0.35], ["Se", -3.32, -0.01, -0.35], ["Se", 1.64, -2.89, -0.36], ["Se", -1.67, -2.88, -0.35], ["Se", -0.01, 1.88, -3.51], ["Se", 1.63, -0.96, -3.51], ["Se", -1.65, -0.95, -3.51], ["W", 3.29, 1.89, 1.32], ["W", -3.3, 1.89, 1.32], ["W", -0.01, -3.8, 1.32]], "-1": [["W", -1.65, -0.95, 1.56], ["W", 1.67, -0.96, 1.56], ["W", 0.0, 1.93, 1.56], ["Se", 0.0, 0.0, 3.2], ["Se", 3.28, 0.0, -0.11], ["Se", 1.64, 2.84, -0.11], ["Se", -1.66, 2.85, -0.1], ["Se", -3.29, 0.0, -0.11], ["Se", -1.65, -2.85, -0.11], ["Se", 1.64, -2.86, -0.1], ["Se", 1.64, -0.95, -3.29], ["Se", -1.64, -0.95, -3.29], ["Se", 0.0, 1.9, -3.29], ["W", 0.0, -3.81, 1.55], ["W", -3.3, 1.91, 1.55], ["W", 3.31, 1.91, 1.55]], "-2": [["W", -1.61, -0.93, 1.71], ["W", 1.63, -0.93, 1.71], ["W", 0.01, 1.88, 1.71], ["Se", -3.27, 0.0, 0.05], ["Se", 1.64, 2.83, 0.05], ["Se", -1.64, -2.84, 0.05], ["Se", -1.64, 2.84, 0.06], ["Se", 3.28, 0.0, 0.05], ["Se", 1.64, -2.84, 0.06], ["Se", 0.0, 0.0, 3.39], ["Se", -1.63, -0.94, -3.14], ["Se", 1.65, -0.94, -3.14], ["Se", 0.01, 1.9, -3.15], ["W", -3.3, 1.91, 1.71], ["W", 0.01, -3.82, 1.71], ["W", 3.32, 1.91, 1.71]]}}}, "notes": {"on all the methods": ["Charges from +2 to −2 were calculated, in a supercell of 54 atoms whose images lie 9.9 Å apart. There, at one mean-value k-point, away from Γ, VASP relaxed 36 defect structures with PBEsol, and then, with r²SCAN+rVV10, the best at each charge that the defect held. A relaxation stops, often at its first step in the second functional, once it is predicted to gain under 4 meV more in the first or 8 meV in the second (16 after its first step), and that gain is counted. One that runs out of steps may have up to 50 meV left. The size correction (after Kumagai and Oba) uses a static permittivity of 6.4 to 14.6 by axis. That correction takes the crystal as uniform, and served for the search's comparisons of sites, structures and spins in PBEsol and r²SCAN+rVV10, and for relaxation energies. For the formation energies and levels it was then replaced, in each functional and supercell, by a like correction for a Gaussian charge in a stack of dielectric slabs, one for each layer, with 0.7 Å of vacuum between them and the same overall permittivities. That includes a dipole across the nearest gap between layers, whose size was matched to the far atoms' potentials. None of the tests against measurements used the slabs. Of the structures in PBEsol, 12 began from random distortions, at charges of 0, −1 and −2. Where PBEsol left other forms near the best there, the lowest few were relaxed in r²SCAN+rVV10 too. Last, five in PBEsol began from the best structure of a nearby charge. That stage found no clearly lower state that is counted.", "Each layer's mean position in its plane was held, since in a supercell one defect can make whole layers slide, as it couldn't in a large crystal. That near the conduction-band bottom, and at so high a charge, (−1/−2) may not lie in the gap at all, given the error of the correction for the cell's size.", "Only the nearest neighbours are listed, so longer bonds may be left out.", "Every value leaves out spin–orbit coupling, which in r²SCAN+rVV10 narrows the host's gap by 0.08 eV (7%).", "The host was relaxed with its symmetry kept. On a coarser k-mesh that both codes took, VASP's gap with the supercell's PAW files differs from our DFT code's in HSE06 by +0.019 eV (+1.3%), and in DD-RSH-CAM by +0.040 eV (+2.7%).", "DD-RSH-CAM's share of exact exchange comes from the electronic permittivity in r²SCAN, and wasn't made self-consistent. Fitted to the screening in the random-phase approximation on r²SCAN's bands, its inverse range is 1.36 Å⁻¹.", "The search can still miss a lower structure. In 91 settled defects of a random sample, twelve further random starting structures at each charge that they held lowered the least energy at some Fermi level by over 0.1 eV in 11, in r²SCAN's first supercell. The median of those falls was 0.4 eV (17% of the gap), and the largest 1.9 eV. Counting unstable charges too, 27 of 424 states fell by over 0.1 eV. This record's values include no such further random structures.", "To scale any error here, 0.1 eV is 6.7% of this crystal's gap in HSE06. The tests and other runs of ours that the methods' notes cite mostly used earlier builds of the programs."], "on r²SCAN+rVV10": ["Aligned by the mean electrostatic potential, HSE06's valence-band top lies 0.20 eV below r²SCAN+rVV10's, and its conduction-band bottom 0.18 eV above r²SCAN+rVV10's, whose gap is 1.12 eV with the supercell's settings. Unless it is said below, a deep level stays put while those edges move, so its depth changes by that edge's shift.", "With r²SCAN+rVV10, VASP also relaxed the states that are stable or nearly so in a larger supercell, of 114 atoms whose images lie 14.4 Å apart, and corrected them likewise. That changed their energies by −0.02 eV at 0, −0.01 eV at −1 and +0.02 eV at −2. In that cell they and the perfect crystal were last relaxed with four k-points in place of one, which by itself changed their energies by up to 0.01 eV. The results include those changes, while the structures and the relaxation that follows a capture are the first cell's. Any other charge takes the change of the nearest one that was repeated. Counting from the valence-band top, the first cell alone gave (0/−1) at 0.48 eV; (−1/−2) at 1.25 eV.", "At a charge of −2, it has 3 W at 2.54 Å, where Se had 3 W at 2.53 Å. At a charge of −1, with one unpaired electron and 35% of the atoms' spin on one Si, it has 3 W at 2.47 Å, where Se had 3 W at 2.53 Å. At a charge of 0, it has 3 W at 2.40 Å and 1 Se at 2.89 Å, where Se had 3 W at 2.53 Å, and lies 0.3 Å off the site.", "At a charge of 0 the defect can capture an electron from the conduction-band bottom, which frees 1.01 eV. The atoms then move, by 2.8 amu^½ Å in mass-weighted distance, and give 0.25 eV to phonons, so the emission peaks at 0.76 eV. By the forces that set off that motion, the phonons' mean energy is 33 meV, and so the Huang–Rhys factor is 7.4. That makes the band 0.21 eV wide at half its height in the cold, and 0.28 eV at 300 K. The two states' parabolas cross 0.59 eV up, which is the classical barrier to capture without light. Any error in HSE06's gap passes into these energies. Stiff modes rule the phonons' mean energy, so the Huang–Rhys factor is a lower bound. In our tests of an earlier version of this method in GaN, emission peaks were 0.15 to 0.9 eV too low, or 4 to 26% of its gap.", "These numbers aren't settled, and are only for information. With the Fermi level at the valence-band top, the formation energy came out at 4.26 eV at a charge of +2.", "The chemical potentials rest on energies at 0 K in r²SCAN+rVV10, by our DFT code, of the elements, the host and any competing phases, each relaxed within its symmetry and searched for lower magnetic states in small cells. Those phases were picked from lists of known and predicted crystals by earlier calculations and learned potentials' estimates, so one may have been missed. Unmeasured cells that seem to be only the host with a little of the guest weren't counted.", "The formation energy depends only on the difference between the two chemical potentials, and other pairs may give the same."], "on HSE06": ["Our DFT code then relaxed the perfect cell and five of the defect's structures in HSE06, on the same lattice but without dispersion forces. The perfect cell's atoms moved by up to 0.01 Å, which gained 0.03 eV, and the defect's structures were given the same moves beforehand. The valence-band top and the gap of 1.51 eV are HSE06's by our DFT code for the crystal's own cell, whose atoms were relaxed likewise, but on a k-mesh and with its symmetry kept. That widened the gap by 0.01 eV.", "At each structure's end our DFT code searched for a lower electronic state, with the net spin free. The atoms were held in that search, so it can miss a state that is lower only once they have moved. For the states that count it found none more than 0.03 eV lower.", "With r²SCAN+rVV10, VASP also relaxed the states that are stable or nearly so in a larger supercell, of 114 atoms whose images lie 14.4 Å apart, and corrected them likewise. That changed their energies by −0.02 eV at 0, −0.01 eV at −1 and +0.02 eV at −2. In that cell they and the perfect crystal were last relaxed with four k-points in place of one, which by itself changed their energies by up to 0.01 eV. HSE06 wasn't run in that cell, and its energies at those charges are given the same changes. Any other charge takes the change of the nearest one that was repeated.", "No positive state was found to be stable in the gap.", "Counting from the valence-band top, the study from r²SCAN+rVV10's energies, in HSE06's gap of 1.50 eV on r²SCAN's structure, has (0/−1) at 0.50 eV; (−1/−2) at 1.28 eV.", "At a charge of −2, it has 3 W at 2.53 Å, where Se had 3 W at 2.52 Å. At a charge of −1, with one unpaired electron and 48% of the atoms' spin on one Si, it has 3 W at 2.47 Å, where Se had 3 W at 2.52 Å. At a charge of 0, it has 3 W at 2.40 Å and 1 Se at 2.86 Å, where Se had 3 W at 2.52 Å, and lies 0.3 Å off the site.", "The defect's own relaxation in HSE06 gained 0.01 eV at +2, 0.01 eV at 0, 0.00 eV at −1 and 0.00 eV at −2.", "The atoms then move, by 2.9 amu^½ Å in mass-weighted distance, and give 0.28 eV to phonons, so the emission peaks at 0.74 eV. By the forces that set off that motion, the phonons' mean energy is 36 meV, and so the Huang–Rhys factor is 7.9. That makes the band 0.24 eV wide at half its height in the cold, and 0.30 eV at 300 K. The two states' parabolas cross 0.49 eV up, which is the classical barrier to capture without light. Any error in HSE06's gap passes into these energies. Stiff modes rule the phonons' mean energy, so the Huang–Rhys factor is a lower bound. This hybrid's light, as it's calculated here, wasn't checked against measurement."], "on DD-RSH-CAM": ["Our DFT code then relaxed the perfect cell and five of the defect's structures in DD-RSH-CAM, on the same lattice but without dispersion forces. The perfect cell's atoms moved by up to 0.01 Å, which gained 0.02 eV, and the defect's structures were given the same moves beforehand. The valence-band top and the gap of 1.51 eV are DD-RSH-CAM's by our DFT code for the crystal's own cell, whose atoms were relaxed likewise, but on a k-mesh and with its symmetry kept. That widened the gap by 0.01 eV. DD-RSH-CAM's share of exact exchange falls from 100% at short range to 8% at long range, which is the inverse of the crystal's electronic permittivity, and is half way between at 0.4 Å. Where a band edge is made of d levels whose shell isn't full, DD-RSH-CAM's gap can be far too wide: by 1 to 3 eV in the monoxides from MnO to NiO (Liu et al., 2020, J. Phys.: Condens. Matter 32, 015502). In our tests it is 0.7 eV too wide in TiO₂, whose shell is empty, and in LiCoO₂, whose cobalt has no moment, it is 6.5 eV where HSE06 gives 4.2.", "At each structure's end our DFT code searched for a lower electronic state, with the net spin free. The atoms were held in that search, so it can miss a state that is lower only once they have moved. For the states that count it found none more than 0.03 eV lower.", "With r²SCAN+rVV10, VASP also relaxed the states that are stable or nearly so in a larger supercell, of 114 atoms whose images lie 14.4 Å apart, and corrected them likewise. That changed their energies by −0.02 eV at 0, −0.01 eV at −1 and +0.02 eV at −2. In that cell they and the perfect crystal were last relaxed with four k-points in place of one, which by itself changed their energies by up to 0.01 eV. DD-RSH-CAM wasn't run in that cell, and its energies at those charges are given the same changes. Any other charge takes the change of the nearest one that was repeated.", "As the Fermi level rises through the gap, the defect's charge goes from 0 to −1, then −2. (0/−1) lies 0.53 eV above the valence-band top and 0.97 eV below the conduction-band bottom. (−1/−2) lies 1.25 eV above the valence-band top and 0.26 eV below the conduction-band bottom. No positive state was found to be stable in the gap (though the crossing (+2/0) lies only 0.48 eV inside the valence band).", "Counting from the valence-band top, the study from r²SCAN+rVV10's energies, in HSE06's gap of 1.5 eV, has (0/−1) at 0.50 eV; (−1/−2) at 1.28 eV. That puts (0/−1) 1.01 eV and (−1/−2) 0.23 eV below HSE06's conduction-band bottom.", "At a charge of −2, it has 3 W at 2.53 Å, where Se had 3 W at 2.52 Å. At a charge of −1, with one unpaired electron and 46% of the atoms' spin on one Si, it has 3 W at 2.47 Å, where Se had 3 W at 2.52 Å. At a charge of 0, it has 3 W at 2.40 Å and 1 Se at 2.86 Å, where Se had 3 W at 2.52 Å, and lies 0.3 Å off the site.", "The defect's own relaxation in DD-RSH-CAM gained 0.01 eV at +2, 0.01 eV at 0, 0.00 eV at −1 and 0.00 eV at −2.", "At a charge of 0 the defect can capture an electron from the conduction-band bottom, which frees 0.97 eV. The atoms then move, by 2.8 amu^½ Å in mass-weighted distance, and give 0.27 eV to phonons, so the emission peaks at 0.71 eV. By the forces that set off that motion, the phonons' mean energy is 34 meV, and so the Huang–Rhys factor is 7.7. That makes the band 0.23 eV wide at half its height in the cold, and 0.29 eV at 300 K. The two states' parabolas cross 0.47 eV up, which is the classical barrier to capture without light. Any error in DD-RSH-CAM's gap passes into these energies. Stiff modes rule the phonons' mean energy, so the Huang–Rhys factor is a lower bound. This hybrid's light, as it's calculated here, wasn't checked against measurement."]}, "run_times": ["HSE06 single point, with a search for lower states, in our DFT code (54 atoms): 301 s on 8 vCPUs (AMD EPYC).", "HSE06 relaxation, with a search for lower states, in our DFT code, 6 runs (54 atoms): 198 to 2,141 s each on 8 vCPUs (AMD EPYC, Intel Xeon).", "HSE06 band edges of the host in our DFT code (6 atoms): 7 s on 16 vCPUs (AMD EPYC).", "HSE06 relaxation of the host's own cell in our DFT code (6 atoms): 26 s on 8 vCPUs (Intel Xeon).", "HSE06 band edges of the host in our DFT code (6 atoms): 41 s on 8 vCPUs (Intel Xeon).", "DD-RSH-CAM single point, with a search for lower states, in our DFT code (54 atoms): 548 s on 8 vCPUs (AMD EPYC).", "DD-RSH-CAM relaxation, with a search for lower states, in our DFT code, 6 runs (54 atoms): 205 to 1,856 s each on 8 vCPUs (AMD EPYC, Intel Xeon).", "DD-RSH-CAM band edges of the host in our DFT code (6 atoms): 7 s on 16 vCPUs (AMD EPYC).", "DD-RSH-CAM relaxation of the host's own cell in our DFT code (6 atoms): 17 s on 8 vCPUs (Intel Xeon).", "DD-RSH-CAM band edges of the host in our DFT code (6 atoms): 17 s on 8 vCPUs (AMD EPYC).", "HSE06 single point, with a search for lower states, in our DFT code (54 atoms): 14 s on one H200.", "DD-RSH-CAM single point, with a search for lower states, in our DFT code (54 atoms): 21 s on one H200.", "HSE06 single point of a reference in our DFT code, 2 runs (2 to 3 atoms): 7 to 25 s each on 8 vCPUs (AMD EPYC, Intel Xeon).", "r²SCAN+rVV10 single point, with a search for lower states, in our DFT code, 4 runs (54 atoms): 86 to 150 s each on 8 vCPUs (AMD EPYC).", "r²SCAN+rVV10 single point of a reference in our DFT code, 2 runs (2 to 3 atoms): 3 s each on 8 vCPUs (AMD EPYC).", "G₀W₀ of the host in our DFT code (6 atoms): 12 s on 16 vCPUs (AMD EPYC).", "G₀W₀ of a doped supercell in our DFT code, 2 runs (54 atoms): 98 to 99 s each on 16 vCPUs (AMD EPYC)."]}